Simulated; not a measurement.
{"title": "Electromigration: the electrons' wind on Ni as it jumps into a vacancy of Ni5Al3", "method": "Plane-wave PAW DFT, at 570 eV with a Fermi–Dirac smearing of 0.1 eV and no spin–orbit coupling, in a cell of 128 sites at the cold lattice. r²SCAN relaxed this named jump's ends, from shaken starts, and its path, by a nudged elastic band of five images that also tried three routes to the side, and searched its start and top for lower electronic states. Other routes through the crystal weren't searched here. On a spline through that band, and with no further relaxation, 11 images gave self-consistent Hamiltonians on 4×4×4 k-points, which the program projected on s, p and d orbitals on 2×2×2. The highest energy is that of a parabola through the top three. The wind is from our own script, and not from that program. It sets each Hamiltonian into the infinite crystal, solves for the scattered waves at the Fermi level (broadened by 0.06 eV) to all orders, fills them as a current would with one relaxation time for all, and sums their work on the atom and its yielding neighbours. Between images it interpolates the Hamiltonians by a cubic, and takes more points of that wherever the force peaks. PBEsol, RPBE and LAK take the same path, scaled to each one's own volume of the crystal, and start from the same spin state. This is a jump in the bulk, whereas atoms in a thin line mostly move along its boundaries and faces. LAK's energies aren't given.", "our tests": "From cells of 64 sites to ones of 108 or 125, r²SCAN's K changed by 1 to 11% for the own atoms of Al, Cu and Mo, by 9 µΩ·cm (over half of a value near zero) for Rh's, and by 40% for Ni in NiAl. From about 100 sites to twice as many, it changed by 7% for that jump and by 4% for one of Al in CuAl2. Twice as many images changed it by 2% or less for Mn in Cu and Nb in Al3Nb, by 3 and 12 µΩ·cm (17% and nearly all, of values near zero) for Ir in IrAl and Rh in RhSi, and by 6 to 48% for Co in Cu, Rh, Ir, W and Co2Si, whose electronic state seems to switch on the way. A band of 11 images changed it by at most 5% in five crooked jumps, and twice the broadening raised Mo's by 11%. On unrelaxed jumps in PBEsol, a rough second route through the program's own linear response gave the force at the top within about 15% in Cu and Al and 35% in Mo. The single relaxation time is untested, and matters most where electrons and holes nearly cancel.", "lab check": "This method missed its lab check. Against 14 firmly measured effective charges times resistivities, nearly all in noble or simple metals, the main method had the wrong sign in 1 (sodium, whose cold cell distorted), and erred by a factor of 1.7 on average, with a wrong sign counted as tenfold. Against 14 less certain ones it had the wrong sign in 4, and the factor was 3.3. In transition metals its sign was wrong in 3 of 4. Most measurements include the direct force, and laboratories differ severalfold. We found none for Ru, Mo, Rh, Ir, W or a compound.", "host": {"formula": "Ni5Al3", "structure": "space group Cmmm", "space group": "Cmmm (65)", "a, b and c in r²SCAN, Å": [6.561, 7.413, 3.732]}, "jump": {"sites": "from the Ni site 4e to the Ni site 4h", "length, Å": 2.64, "in units of a, b and c": [0.03, -0.25, 0.5], "its path, in r²SCAN": "With its copies this jump leads only within layers. By itself it then carries matter only that way, so K along the jump needn't be that of the drift."}, "result": {"about": "K is the current's work over the whole jump, divided by the jump's length, the charge e and the current density. It's negative where the atom is pushed along the electrons' flow, towards the anode, and K over the metal's resistivity is the wind's part of this jump's effective charge Z*. The field's direct force isn't in it. An element's measured Z* combines all the jumps that carry it through the crystal, and a solute's also has the flow of vacancies around it.", "the wind's coefficient K, in µΩ·cm, for a current along the jump": {"r²SCAN": -52, "PBEsol": -52, "RPBE": -57, "LAK": -55}, "K with the Fermi level 0.05 eV lower and higher, in r²SCAN": [-39, -64], "direction": "As calculated, with the current along the jump, the wind pushes it along the electrons' flow in each method, and their range is 9% of their mean. K's real sign may be the opposite, since this method often had the wrong sign against the few, uncertain measurements in transition metals. This record's doubts may reach the sign too.", "K for other currents, over the jump's length in their direction, in r²SCAN": {"along b": -3, "along c": -99}, "the size of its mean force at 10 MA/cm², in r²SCAN, eV/µm": 0.052, "the highest energy over the start, with no current, eV": {"r²SCAN": 2.07, "PBEsol": 1.98, "RPBE": 1.76}, "rates": {"about": "The common logarithm of (kT/h) exp(−E/kT), per second, for this jump once the vacancy is there, with the highest energy as E. The prefactor is assumed, so it may be a power of ten or two off. In our tests, larger cells changed such barriers by up to 7%, or by up to about 2.5 powers of ten at 105 °C.", "105 °C": {"r²SCAN": -14.7, "PBEsol": -13.5, "RPBE": -10.6}, "400 °C": {"r²SCAN": -2.4, "PBEsol": -1.7, "RPBE": -0.0}}, "the highest energy over the end, for the jump back, eV": {"r²SCAN": 1.92, "PBEsol": 1.81, "RPBE": 1.64}}, "along the path, in r²SCAN": {"the atom's progress along the jump at each image, Å": [-0.1, 0.01, 0.22, 0.55, 0.92, 1.29, 1.66, 2.03, 2.36, 2.59, 2.73], "energy at each image, eV": [0.0, 0.1, 0.4, 1.0, 1.71, 2.07, 1.81, 1.18, 0.6, 0.26, 0.15], "K in each stretch between images, µΩ·cm": [179, 245, 179, -88, -319, -361, -183, 73, 171, 139], "its nearest atoms in r²SCAN, Å": {"at the start": ["1 Al at 2.42", "1 Al at 2.43", "1 Ni at 2.43", "1 Al at 2.44", "1 Al at 2.45", "1 Al at 2.46", "1 Ni at 2.49", "1 Al at 2.50", "1 Ni at 2.60", "1 Ni at 2.63", "1 Ni at 2.67"], "at the top": ["1 Al at 2.26", "1 Al at 2.29", "1 Al at 2.30", "1 Ni at 2.34"]}, "the whole defect's resistivity, µΩ·cm per at.%": {"by our script, with Ziman's formula, along the jump": {"at the start": 25.5, "at the middle image": 41.3}, "at the start, as a mean over directions": {"by that formula": 22.7, "by the program's own solver, in r²SCAN": 20.0}}}, "series": ["The electrons' wind on the host atoms in conductors for wiring"], "structures, in r²SCAN": {"crystal": {"primitive vectors, Å": [[0.0, 0.0, 3.7325], [3.2806, -3.7065, 0.0], [3.2806, 3.7065, 0.0]], "atoms, Å": ["Al 3.2806 0 0", "Al 3.2806 -2.067 1.8662", "Al 3.2806 2.067 1.8662", "Ni 0 0 0", "Ni 1.6403 1.8533 0", "Ni 1.6403 -1.8533 0", "Ni 1.8121 0 1.8662", "Ni 4.749 0 1.8662"], "supercell, in primitive vectors": [[2, 0, 2], [-2, 2, 0], [-2, 0, 2]]}, "the jump's two sites, Å": [[1.6403, 1.8533, 0.0], [1.8121, 0.0, 1.8662]], "the atom and its nearest at the start, from its first site": ["Ni 0 0.088 -0.06", "Al 1.436 -1.851 0.112", "Al -1.641 1.88 -0.013", "Ni 1.638 1.887 -0.016", "Al 1.628 0.226 -1.877", "Al -1.478 -0.271 1.866", "Al -1.628 -0.192 -1.886", "Ni -1.558 -1.851 -0.02", "Al 1.589 0.245 1.866", "Ni -0.174 1.91 -1.906", "Ni -0.184 1.878 1.865", "Ni 0.172 -1.851 -1.882", "Ni 3.213 -0.025 0.018", "Ni -3.219 -0.012 0.017", "Ni -0.006 3.727 -0.016", "Ni 0.005 0.025 -3.746", "Ni 0 0.088 3.791", "Ni 0 -3.79 -0.06", "Ni 3.044 -1.851 -1.804", "Ni -3.11 1.865 -1.873", "Ni -3.084 1.842 1.866"], "the atom and its nearest at the top, from its first site": ["Ni 0.12 -0.918 0.934", "Al 1.889 -1.932 -0.029", "Al -1.812 -0.196 1.931", "Al 1.802 0.308 1.909", "Ni -1.794 -1.856 -0.043", "Ni 0.03 -3.621 -0.013", "Ni 0.202 -1.864 -1.771", "Ni -0.174 1.794 1.918", "Ni -0.01 0.052 3.677", "Al -1.49 -3.372 1.867", "Al 1.445 -1.841 3.586", "Ni 1.567 1.815 -0.002", "Al -1.51 1.769 0.009", "Al 1.577 0.204 -1.81", "Ni 3.145 -1.859 1.922", "Al -1.591 -0.22 -1.842", "Ni -1.595 -1.853 3.748", "Ni 3.306 0.041 -0.018", "Al 1.633 -3.926 1.858", "Ni -3.299 0.031 -0.018", "Ni -3.467 -1.902 1.897"]}, "run_times": ["r²SCAN relaxation of the perfect crystal (8 atoms): 43 s on 8 vCPUs (Intel Xeon).", "r²SCAN relaxations and nudged elastic band in the DFT code (127 atoms): 4,019 s on 16 vCPUs (AMD EPYC).", "r²SCAN single points along a jump, with their models in local orbitals, in the DFT code (127 atoms): 3,570 s on 32 vCPUs (AMD EPYC).", "PBEsol stresses of the perfect crystal, for its volume, in the DFT code (8 atoms): 118 s on 8 vCPUs (Intel Xeon).", "PBEsol single points along a jump, with their models in local orbitals, in the DFT code (127 atoms): 5,096 s on 32 vCPUs (Intel Xeon).", "RPBE stresses of the perfect crystal, for its volume, in the DFT code (8 atoms): 117 s on 8 vCPUs (Intel Xeon).", "RPBE single points along a jump, with their models in local orbitals, in the DFT code (127 atoms): 2,956 s on 32 vCPUs (AMD EPYC).", "LAK stresses of the perfect crystal, for its volume, in the DFT code (8 atoms): 35 s on 8 vCPUs (AMD EPYC).", "LAK single points along a jump, with their models in local orbitals, in the DFT code (127 atoms): 5,483 s on 32 vCPUs (Intel Xeon).", "r²SCAN residual resistivity in the DFT code (127 atoms): 395 s on 16 vCPUs (AMD EPYC)."]}